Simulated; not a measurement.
{"formula": "C8H14MgN4O8", "space_group": "P2_1/c", "property": "refractive index and optical absorption", "method": {"name": "r²SCAN+rVV10 by independent particles, moved to HSE06's gap, without excitons, local fields, phonons or spin–orbit coupling", "program": "dft", "known_error": "In our tests on three crystals of molecules or rare-gas atoms the refractive index was 6 to 9% too high, partly because their relaxed cells are denser than the measured ones."}, "notes": ["Local fields, which are strong in a molecule or a molecular ion, would lower the index most along its bonds, and can halve the birefringence, though they hardly changed a carbonate's.", "The onsets rest on HSE06's gap, which is too narrow in such crystals, and leave out excitons, which lower a real edge and so take back much of that error, or reverse it. In our two tests, that gap lay 0.3 and 0.4 eV above the measured edge of absorption.", "Coordinates of k are in the reciprocal axes of the conventional cell.", "The remaining notes are on the crystal's structure and ground state.", "In a crystal of molecules, the gap in r²SCAN+rVV10 was typically 35 to 45% narrower than by G₀W₀ in our tests."], "values": {"refractive_index_at_long_wavelengths": 1.69, "electronic_permittivity": 2.86, "refractive_index_at_589_nm": 1.73, "refractive_index_at_589_nm_by_polarisation": {"at 43° from c": 1.47, "at 33° from a": 1.76, "along b": 1.91}, "birefringence_at_long_wavelengths": 0.4, "birefringence_at_589_nm": 0.443, "abbe_number": 28, "onset_of_direct_absorption_at_1_per_μm_eV": 5.06, "onset_above_band_gap_eV": 0.06, "onset_of_direct_absorption_at_10_per_μm_eV": 5.06, "direct_absorption_at_589_nm_per_μm": 0, "efficiency_of_an_ideal_solar_cell_0.5_μm_thick_by_direct_absorption_percent": 0.0}, "structure": {"cell": {"a": 5.098, "b": 13.937, "c": 8.78, "beta": 100.55}, "sites": [["Mg", "2a", 0, 0, 0], ["C", "4e", 0.0965, 0.1641, 0.5753], ["C", "4e", 0.2532, 0.203, 0.9624], ["C", "4e", 0.4332, 0.2385, 0.4015], ["C", "4e", 0.4383, 0.1402, 0.4276], ["O", "4e", 0.0962, 0.5875, 0.3322], ["O", "4e", 0.2394, 0.1124, 0.9413], ["O", "4e", 0.3232, 0.5495, 0.6602], ["O", "4e", 0.4144, 0.5789, 0.1238], ["N", "4e", 0.0816, 0.244, 0.0493], ["N", "4e", 0.2649, 0.1059, 0.5193], ["H", "4e", -0.0299, 0.1311, 0.6478], ["H", "4e", 0.0568, 0.6541, 0.3631], ["H", "4e", 0.2213, 0.5909, 0.2599], ["H", "4e", 0.2838, 0.0344, 0.5487], ["H", "4e", 0.3927, 0.5005, 0.7365], ["H", "4e", 0.4813, 0.5719, 0.6195], ["H", "4e", 0.4324, 0.7307, 0.6673]], "relaxed_in": "r²SCAN+rVV10", "starting_structure": "a measured one from the Crystallography Open Database"}, "ground_state": {"method": "r²SCAN+rVV10", "program": "dft", "energy_above_hull_meV_per_atom": 115, "magnetic_order": "none"}, "notes_on_the_results": {"notes": ["Every transition is moved up by 0.93 eV, which makes the least direct gap 5.06 eV, as in HSE06. The band gap in HSE06 is 5.00 eV, and without phonons nothing is absorbed between the two.", "The transition across r²SCAN+rVV10's least direct gap, at a point near k = (0.12, 0, −0.07), is weak: its Kane energy 2|p|²/m is 0.17 eV, as a mean over polarisations. Several states lie at each end, and the Kane energy is summed over those at one end. The first transition at that point whose mean Kane energy is 1 eV or more lies 0.62 eV higher. But absorption is strong just above that gap, so the transition across the least direct gap doesn't describe the edge.", "Up to 12 eV, the mean ε₂, smoothed by 0.1 eV, has 5 peaks, of which the lowest in energy and the most prominent are 2.6 at 5.1 eV, 7.5 at 5.8 eV, 3.8 at 6.3 eV and 2.5 at 6.9 eV.", "The remaining notes are on the crystal's structure and ground state.", "Its volume ends 6% smaller than in the measured structure from which it began. The calculation leaves out thermal and zero-point expansion."]}, "run_times": {"this_property": ["HSE06 single point with band energies (70 atoms, 12 k-points, bands at 8 k-points): 26 s on 32 vCPUs (AMD EPYC).", "r²SCAN+rVV10 single point with independent-particle optics (70 atoms, 36 k-points, 18-point k-mesh for the optics, 281 bands, k·p interpolation between the k-points): 69 s on 16 vCPUs (Intel Xeon).", "r²SCAN+rVV10 single point with independent-particle optics (70 atoms, 36 k-points, 1 k-point for the optics, 102 empty bands): 38 s on 16 vCPUs (Intel Xeon).", "Together these used 42 vCPU-minutes."]}}